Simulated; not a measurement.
{"formula": "NbO2", "space_group": "I4_1/a", "property": "pair of antisites", "of": {"defect": "Nb and O on each other's sites", "ends_as": "another defect, in which an exchanged atom lies far from the site that it was given", "charge": 0}, "method": {"name": "r²SCAN supercell, relaxed in a fixed cell", "program": "dft", "known_error": "It wasn't checked against measurement; in seven tests a larger cell changed it by up to 0.34 eV, and may change it by more where the two atoms aren't neighbours or leave their sites."}, "notes": ["Two nearby atoms of unlike elements, from among Nb and O, were exchanged in a supercell of 96 atoms that repeats every 10.2 Å, and all atoms were relaxed in the fixed cell.", "Only the neutral defect was calculated, though in a crystal with a gap a charged one may cost less.", "An element's sites are numbered in the order in which the structure lists them."], "caution": "Some of these results are doubtful; see the notes after them.", "structure": {"origin_choice": 2, "cell": {"a": 13.728, "c": 5.99}, "sites": [["Nb", "16f", 0.1139, 0.1244, 0.4736], ["Nb", "16f", 0.1251, 0.3845, 0.2206], ["O", "16f", 0.0127, 0.3742, 0.9897], ["O", "16f", 0.0259, 0.3757, 0.5032], ["O", "16f", 0.1251, 0.0129, 0.2572], ["O", "16f", 0.125, 0.0238, 0.7486]], "relaxed_in": "r²SCAN", "starting_structure": "a measured one from the Crystallography Open Database"}, "values": {"energy_to_exchange_two_nearby_atoms_eV": 6.19}, "ground_state": {"method": "r²SCAN", "program": "dft", "energy_above_hull_meV_per_atom": 0, "magnetic_order": "none"}, "notes_on_the_results": {"notes": ["The cheapest pair that stays exchanged is Nb1–O3 (4.39 Å), whose exchange takes 6.19 eV.", "The exchanged O ends 1.7 Å and the exchanged Nb ends 1.7 Å from the site that it was given, so the energy is that of what the swap turns into, and not of a plain pair of antisites. The distances that shorten by 0.4 Å or more, to under 3.6 Å, are 1 Nb–O from 3.77 to 1.84 Å, 1 Nb–Nb from 3.71 to 2.66 Å, 3 Nb–O from 2.89 to 2.07 Å, 1 Nb–Nb from 4.14 to 2.95 Å, 2 Nb–O from 2.72 to 2.08 Å, 2 Nb–O from 3.68 to 2.09 Å and 28 more, which may include new bonds. Besides, 3 O and 3 Nb move by 0.7 to 1.9 Å.", "The crystal's gap in r²SCAN is 0.71 eV, and the swap leaves 4.0 electrons in it, about 0.5 eV above the valence band (from 0.4 to 0.8 eV in this cell). In so small a cell, the swap's energy can lie 0.5 eV from a lone one's.", "A learned potential (PET-OMat) gave DFT its first guesses, and looked for other minima only for other pairs. Also relaxed: Nb1–O4 (3.83 Å), 0.83 eV higher. Nb1–O3 (2.01 Å), Nb2–O3 (2.06 Å), Nb1–O2 (1.93 Å), Nb1–O1 (2.01 Å), Nb2–O4 (1.92 Å), Nb2–O1 (2.04 Å), Nb1–O3 (2.05 Å), Nb2–O2 (2.18 Å), Nb2–O4 (2.18 Å), Nb1–O4 (2.15 Å), Nb1–O2 (2.14 Å), Nb2–O1 (2.08 Å), Nb1–O3 (4.11 Å), Nb2–O1 (4.02 Å), Nb2–O4 (4.62 Å), Nb2–O4 (4.61 Å), Nb1–O2 (3.66 Å), Nb1–O1 (3.38 Å), Nb1–O4 (3.77 Å), Nb1–O4 (3.59 Å), Nb2–O3 (3.36 Å), Nb2–O2 (3.59 Å) and Nb2–O4 (4.53 Å) don't count, since on relaxing one of the two atoms goes back to its own site, or to another site of its element, or a like atom takes the site that it left. Nb1–O1 (3.55 Å), Nb2–O2 (3.85 Å), Nb2–O3 (3.59 Å) and Nb2–O3 (3.71 Å) don't count, since in that potential one of the two atoms goes back to its own site. Further pairs were relaxed only with that potential, which puts Nb2–O1 (4.26 Å), Nb2–O4 (4.32 Å), Nb1–O4 (4.08 Å) and 5 more higher, though it can misrank them. The relaxation kept any symmetry that the pair has, which may be all that stops its atoms from going back.", "The remaining notes are on the crystal's structure and ground state.", "At its size, the gap in r²SCAN is typically 20 to 40% too narrow, by our tests, and can be under half the real one."]}, "run_times": {"this_property": ["The learned potential PET-OMat, relaxations of a supercell with an antisite pair, 2 runs (96 atoms): 1.8 min (12 defect positions) and 6.7 min (25 defect positions) on 16 vCPUs.", "r²SCAN relaxation in a fixed cell, 36 runs (96 atoms, 12 k-points): from 11 min (12 steps) to 3.9 h (spin-polarised, 46 steps) on 16 vCPUs, summing to 29 h.", "r²SCAN single point, 52 runs: from 27 s (48 atoms, 80 k-points) to 20 min (96 atoms, 12 k-points, spin-polarised) on 16 vCPUs, summing to 7.2 h.", "r²SCAN single point (48 atoms, 24 k-points): 71 s on 4 vCPUs (Intel Xeon).", "r²SCAN single point (96 atoms, 12 k-points, spin-polarised): 6.2 min on 32 vCPUs (AMD EPYC).", "Together these used 587 vCPU-hours.", "Its runs, timed or not, include those on the perfect crystal."]}}